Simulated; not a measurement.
{"formula": "Tl2InVBr6", "space_group": "P-1", "property": "relaxed structure and formation energy", "method": {"name": "r²SCAN+U+rVV10 (U = 1 eV on V)", "program": "our DFT code", "known_error": "On oxides and halides with a U in our tests, it missed measured formation enthalpies by 0.03 eV per atom and volumes by 2% on average. Its competing phases and elements may have used any of our builds. Put on one zero, their energies agreed within 0.13 meV per atom in nine of ten, but about one magnetic run in fifty ended in another state."}, "notes": ["A learned potential took the relaxation's first steps, and DFT finished it. No distortion of lower symmetry was looked for, except any that an order of spins or orbitals brings, so the crystal may be unstable against one.", "The values with spin–orbit coupling rest on a further run, with no atom moved and the spins started along c. All the others leave it out. In our tests on six compounds, our DFT code and VASP differed by 0.01 eV per atom on average in the coupling's effect on the formation energy.", "The hull is built from a list of measured and predicted phases of these elements, in the same method. Most of those were relaxed by a learned potential and then loosely by DFT, which in a few left the potential's cell as it was.", "The energies of the metals with a U, and of O₂, F₂ and Cl₂, each have a shift that is fitted to measured formation enthalpies.", "A label such as Br1 counts that element's sites, in the structure's order.", "The formation energy is relative to hcp Tl, fcc In, V's fitted energy and solid Br₂.", "Our list of phases has no other structure of this formula, so none was compared.", "Its gap is called direct or indirect in the zone of the magnetic cell, which is twice as large as the crystal's primitive cell and folds its bands.", "In our tests on five chlorides and bromides, the gap in r²SCAN with a U was up to 1.5 eV too narrow.", "r²SCAN+U+rVV10 can choose the wrong magnetic order, or give one to a crystal that really has none.", "With a U, an order of the d orbitals can distort a crystal far more than it really does."], "caution": "Some of these results are doubtful; see the notes after them.", "values": {"formation_energy_eV_per_atom": -0.92, "energy_above_hull_meV_per_atom": 117, "band_gap_eV": 0.66, "gap_is_direct": true, "least_direct_gap_eV": 0.66, "density_g_per_cm3": 5.47, "volume_Å3_per_atom": 31.98, "magnetic_order": "antiferromagnetic", "kind_of_order_is_decided_in_this_method": true, "net_moment_μB_per_formula_unit": 0.0, "formation_energy_with_spin_orbit_eV_per_atom": -0.88, "band_gap_with_spin_orbit_eV": 0.64, "dimensions_of_bonding": 3, "is_polar": false, "nearest_neighbours_Å": {"V–Br": 2.54, "In–Br": 3.13, "Tl–Br": 3.32}, "neighbours": {"Tl": "7 Br (6 at 3.32 to 3.42 and 1 at 3.98 Å) [2 more Br at 4.12 Å]", "In": "6 Br (2 at 3.13, 2 at 3.14 and 2 at 3.15 Å)", "V": "6 Br (2 at 2.54, 2 at 2.55 and 2 at 2.56 Å) [VBr₆ octahedron]", "Br1": "1 V at 2.55 Å, 1 In at 3.14 Å and 2 Tl at 3.33 and 3.37 Å", "Br2": "1 V at 2.56 Å, 1 In at 3.15 Å and 3 Tl (1 at 3.32, 1 at 3.42 and 1 at 3.98 Å)", "Br3": "1 V at 2.54 Å, 1 In at 3.13 Å and 2 Tl at 3.35 and 3.42 Å"}, "lowest_mixture_of_other_formulas": [{"formula": "TlInBr3", "space_group": "P-3", "share_of_atoms": 0.5, "formation_energy_eV_per_atom": -0.956, "structure_is_by_analogy": true}, {"formula": "TlVBr3", "space_group": "Pnma", "share_of_atoms": 0.5, "formation_energy_eV_per_atom": -1.117, "structure_is_by_analogy": true}], "energy_above_that_mixture_meV_per_atom": 117}, "structure": {"cell": {"a": 7.239, "b": 7.323, "c": 7.355, "alpha": 67.32, "beta": 67.41, "gamma": 67.77}, "sites": [["Tl", "2i", 0.2501, 0.257, 0.2525], ["In", "1a", 0, 0, 0], ["V", "1h", 0.5, 0.5, 0.5], ["Br", "2i", 0.1821, 0.6871, 0.3636], ["Br", "2i", 0.3041, 0.6332, 0.8174], ["Br", "2i", 0.3696, 0.18, 0.6877]], "relaxed_in": "r²SCAN+U+rVV10 (U = 1 eV on V)", "before_relaxation": {"source": "a calculated one from the Alexandria database", "space_group": "R3", "cell": {"a": 7.913, "c": 19.453}, "sites": [["Tl", "3a", 0, 0, 0], ["Tl", "3a", 0, 0, 0.4866], ["In", "3a", 0, 0, 0.2114], ["V", "3a", 0, 0, 0.7033], ["Br", "9b", 0.0414, 0.433, 0.4438], ["Br", "9b", 0.0978, 0.714, 0.2909]]}}, "notes_on_the_results": {"notes": ["The crystal's relaxation began in space group R3 with 10 atoms in the primitive cell, and didn't keep that symmetry.", "Through its 7 Br, Tl shares a face with 1 V, edges with 4 Tl, 3 In and 1 V, and corners with 2 Tl, 1 In and 2 V. Through its 6 Br, In shares edges with 6 Tl, and corners with 2 Tl and 6 V. Through its 6 Br, V shares faces with 2 Tl, edges with 2 Tl, and corners with 4 Tl and 6 In.", "The spins lie 7.2 Å or more apart and hardly couple, so they would be paramagnetic at all but the lowest temperatures.", "Occupations of the d shells' natural orbitals, out of 1 for each spin, with U = 1 eV on V: V, majority 0.99 × 2, 0.34, 0.31, 0.16 and minority 0.24, 0.23, 0.08, 0.06 × 2.", "The electrons with a U may settle in several states, and this is the lowest that a search found in this cell. The orbitals with a U have less symmetry than the starting structure, and the atoms were free to follow."]}, "run_times": {"relaxation_and_ground_state": ["The learned potential PET-OMat, first guess at the structure, which DFT may not use (10 atoms): 8 s on 4 vCPUs (Intel Xeon).", "Our DFT code, r²SCAN+U+rVV10 single point (10 atoms, 3×3×3 k-mesh, spin-polarised): 95 s on 4 vCPUs (Intel Xeon).", "Our DFT code, r²SCAN+U+rVV10 search for the lowest filling of the orbitals, 3 runs (spin-polarised, light settings): from 70 s (20 atoms, 4 k-points) to 5.5 min (10 atoms, 2×2×2 k-mesh) on 4 vCPUs (Intel Xeon), summing to 8.7 min.", "Our DFT code, r²SCAN+U+rVV10 single point, 5 runs (10 atoms): from 17 s (36 k-points, light settings) to 42 s (3×3×3 k-mesh, spin-polarised) on 4 vCPUs (Intel Xeon), summing to 2.5 min.", "Our DFT code, r²SCAN+U+rVV10 single point, 22 runs (spin-polarised): from 9 s (10 atoms, 48 k-points, light settings) to 85 s (10 atoms, 192 k-points) on 16 vCPUs (Intel Xeon), summing to 6.8 min.", "Our DFT code, r²SCAN+U+rVV10 relaxation, 7 runs (spin-polarised): from 33 s (10 atoms, 4×4×4 k-mesh, 4 steps) to 1.7 min (10 atoms, 4×4×4 k-mesh, 9 steps) on 16 vCPUs (Intel Xeon), summing to 7.2 min.", "Our DFT code, r²SCAN+U+rVV10 single point with band energies, 3 runs (20 atoms, spin-polarised): from 28 s (24 k-points, bands at 11 k-points) to 2.3 min (72 k-points, bands at 135 k-points) on 16 vCPUs (Intel Xeon), summing to 3.7 min.", "Our DFT code, r²SCAN+U+rVV10+SOC single point with band energies (20 atoms, 24 k-points, bands at 11 k-points): 66 s on 16 vCPUs (Intel Xeon).", "Together these used 5.9 vCPU-hours."]}}